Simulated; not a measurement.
{"series": "recombinative desorption, as the reaction changes (crystal: Si; face: (001)-2×1; cover of the other sites: none; site: the two atoms of one dimer; strain: strained by +3.0% in its plane)", "what_changes": "the reaction", "about": "These values are gathered from the members' own records, and the series may have further members that aren't given here. A pair of members is compared in the methods that have both. The methods disagree on it if two put it in opposite orders, each by more than any stated margin, and it's otherwise too close to tell if one is within that margin. Signs are counted likewise. A percentage is null where the mean size is within the margin. Agreement between methods doesn't show that they're right.", "quantities": [{"quantity": "the largest rise on the whole way from the reactants to the products, any desorption included, in eV", "methods_and_checks": ["Plane-wave PAW DFT on slabs in the DFT code, with no zero-point terms. A learned potential proposed the structures, r²SCAN+rVV10 converged them, and any other method is a single point on those. This sort of step missed our check against measurements. Against 6 measured barriers to the desorption of H₂ from Si, Ge and diamond, and of HCl and HBr from Ge, with zero-point terms added and the lowest of our mechanisms for each, r²SCAN+rVV10 was off by 0.33 eV on average (15% of their mean size), and too high in 4. On the same structures the error was 0.34 eV (15%) in HSE06-D3(BJ), 0.43 eV (19%) in rev-vdW-DF2, 0.49 eV (21%) in RPBE. Of 8 differences over 0.3 eV between those cases, r²SCAN+rVV10 had the right sign in 8, and was off by 0.63 eV (39%) on average. Most of the references rest on desorption peaks with an assumed prefactor, and are uncertain by about 15%. The largest misses, on diamond, are each for one mechanism. RPBE has no dispersion term, so can put a state that dispersion binds, as it does a large adsorbed molecule, far too high. The methods' agreement is therefore also counted without it."], "members": [{"member": "Cl* + H* → HCl(g), at the two atoms of one dimer (Si–Cl and Si–H)", "note": "No saddle was found. Its own record lists a doubt. In one of its states a bare dimer is flat, and the methods disagree on what that costs.", "r²SCAN+rVV10": 2.94, "HSE06-D3(BJ)": 2.92, "rev-vdW-DF2": 2.79, "RPBE": 2.49}, {"member": "H* + H* → H₂(g), at the two atoms of one dimer (Si–H and Si–H)", "r²SCAN+rVV10": 2.49, "HSE06-D3(BJ)": 2.46, "rev-vdW-DF2": 2.33, "RPBE": 2.33}], "agreement": {"margin": 0.03, "all methods but RPBE": {"on_each_member's_sign": {"agree": 2, "disagree": 0}, "on_each_pair's_order": {"agree": 1, "disagree": 0}}, "all methods": {"on_each_member's_sign": {"agree": 2, "disagree": 0}, "on_each_pair's_order": {"agree": 1, "disagree": 0}}, "HSE06-D3(BJ) against r²SCAN+rVV10": {"on_each_member's_sign": {"agree": 2, "disagree": 0}, "on_each_pair's_order": {"agree": 1, "disagree": 0}, "mean_difference": -0.025, "mean_absolute_difference_as_percent_of_the_mean_size": 0.9, "mean_absolute_difference_in_changes_between_members_as_percent_of_their_mean_size": 2.2}, "rev-vdW-DF2 against r²SCAN+rVV10": {"on_each_member's_sign": {"agree": 2, "disagree": 0}, "on_each_pair's_order": {"agree": 1, "disagree": 0}, "mean_difference": -0.155, "mean_absolute_difference_as_percent_of_the_mean_size": 5.7, "mean_absolute_difference_in_changes_between_members_as_percent_of_their_mean_size": 2.2}, "RPBE against r²SCAN+rVV10": {"on_each_member's_sign": {"agree": 2, "disagree": 0}, "on_each_pair's_order": {"agree": 1, "disagree": 0}, "mean_difference": -0.305, "mean_absolute_difference_as_percent_of_the_mean_size": 11.2, "mean_absolute_difference_in_changes_between_members_as_percent_of_their_mean_size": 64.4}}}, {"quantity": "the reaction energy, in eV", "methods_and_checks": ["Plane-wave PAW DFT on slabs in the DFT code, with no zero-point terms. A learned potential proposed the structures, r²SCAN+rVV10 converged them, and any other method is a single point on those. This sort of step missed our check against measurements. Against 6 measured barriers to the desorption of H₂ from Si, Ge and diamond, and of HCl and HBr from Ge, with zero-point terms added and the lowest of our mechanisms for each, r²SCAN+rVV10 was off by 0.33 eV on average (15% of their mean size), and too high in 4. On the same structures the error was 0.34 eV (15%) in HSE06-D3(BJ), 0.43 eV (19%) in rev-vdW-DF2, 0.49 eV (21%) in RPBE. Of 8 differences over 0.3 eV between those cases, r²SCAN+rVV10 had the right sign in 8, and was off by 0.63 eV (39%) on average. Most of the references rest on desorption peaks with an assumed prefactor, and are uncertain by about 15%. The largest misses, on diamond, are each for one mechanism. RPBE has no dispersion term, so can put a state that dispersion binds, as it does a large adsorbed molecule, far too high. The methods' agreement is therefore also counted without it."], "members": [{"member": "Cl* + H* → HCl(g), at the two atoms of one dimer (Si–Cl and Si–H)", "note": "Its own record lists a doubt. In one of its states a bare dimer is flat, and the methods disagree on what that costs.", "r²SCAN+rVV10": 2.94, "HSE06-D3(BJ)": 2.92, "rev-vdW-DF2": 2.79, "RPBE": 2.49}, {"member": "H* + H* → H₂(g), at the two atoms of one dimer (Si–H and Si–H)", "r²SCAN+rVV10": 2.17, "HSE06-D3(BJ)": 2.11, "rev-vdW-DF2": 1.9, "RPBE": 1.77}], "agreement": {"margin": 0.03, "all methods but RPBE": {"on_each_member's_sign": {"agree": 2, "disagree": 0}, "on_each_pair's_order": {"agree": 1, "disagree": 0}}, "all methods": {"on_each_member's_sign": {"agree": 2, "disagree": 0}, "on_each_pair's_order": {"agree": 1, "disagree": 0}}, "HSE06-D3(BJ) against r²SCAN+rVV10": {"on_each_member's_sign": {"agree": 2, "disagree": 0}, "on_each_pair's_order": {"agree": 1, "disagree": 0}, "mean_difference": -0.04, "mean_absolute_difference_as_percent_of_the_mean_size": 1.6, "mean_absolute_difference_in_changes_between_members_as_percent_of_their_mean_size": 5.2}, "rev-vdW-DF2 against r²SCAN+rVV10": {"on_each_member's_sign": {"agree": 2, "disagree": 0}, "on_each_pair's_order": {"agree": 1, "disagree": 0}, "mean_difference": -0.21, "mean_absolute_difference_as_percent_of_the_mean_size": 8.2, "mean_absolute_difference_in_changes_between_members_as_percent_of_their_mean_size": 15.6}, "RPBE against r²SCAN+rVV10": {"on_each_member's_sign": {"agree": 2, "disagree": 0}, "on_each_pair's_order": {"agree": 1, "disagree": 0}, "mean_difference": -0.425, "mean_absolute_difference_as_percent_of_the_mean_size": 16.6, "mean_absolute_difference_in_changes_between_members_as_percent_of_their_mean_size": 6.5}}}]}